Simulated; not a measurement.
{"formula": "Cu5Au2Al2", "space_group": "C2/m", "property": "plasma frequency and Fermi velocity", "method": {"name": "r²SCAN", "program": "The DFT code and BoltzTraP2 26.3.1", "known_error": "In our tests on 28 metals, its plasma frequencies missed the measured ones by 13% in the median and were mostly too high, most of all in the magnets Fe and FeSn, at 1.7 and 2.6 times the measured."}, "notes": ["BoltzTraP2 interpolated the bands from 3553 irreducible k-points. The sums over the Fermi surface are at 300 K, without spin–orbit coupling. The plasma frequency is Drude's, unscreened. All electrons are taken to have one mean free path λ, which isn't calculated. Correlations that make electrons heavier are left out."], "structure": {"cell": {"a": 8.643, "b": 4.128, "c": 7.211, "beta": 105.19}, "sites": [["Cu", "2a", 0, 0, 0], ["Cu", "4i", 0.2348, 0, 0.3973], ["Cu", "4i", 0.3058, 0, 0.071], ["Au", "4i", 0.0942, 0, 0.69], ["Al", "4i", 0.4083, 0, 0.7638]], "relaxed_in": "r²SCAN", "starting_structure": "a calculated one from the Alexandria database"}, "values": {"plasma_frequency_eV": 6.2, "rms_fermi_velocity_1e5_m_per_s": 8.49, "resistivity_times_mean_free_path_1e-16_ohm_m2": 11.5, "lowest_plasma_frequency_eV": 5.15, "highest_plasma_frequency_eV": 6.99, "resistivity_times_mean_free_path_along_best_axis_1e-16_ohm_m2": 9.19, "resistivity_times_mean_free_path_along_worst_axis_1e-16_ohm_m2": 16.1}, "ground_state": {"method": "r²SCAN", "program": "dft", "energy_above_hull_meV_per_atom": 76, "magnetic_order": "none"}, "notes_on_the_results": {"notes": ["The plasma frequency is 6.99 eV along b, 6.32 at 3° from the normal to the bc plane and 5.15 at 3° from c, with a root mean square of 6.20. On their own k-mesh, these sums have 0.28 states per eV and atom at the Fermi level.", "The resistivity times λ is 9.19 × 10⁻¹⁶ Ω m² along b, 11.1 normal to the bc plane and 16.1 along c, with a harmonic mean of 11.5."]}, "run_times": {"this_property": ["r²SCAN single point with band energies, 11 runs (9 atoms, 384 k-points): from 10 s (bands at 888 k-points) to 34 s (bands at 889 k-points) on 16 vCPUs, summing to 3.4 min.", "BoltzTraP2, band interpolation and Boltzmann transport, 3 runs (9 atoms, 6 bands): from 19 s (1,214 irreducible k-points) to 26 s (160 irreducible k-points) on 4 vCPUs (Intel Xeon), summing to 65 s.", "BoltzTraP2, band interpolation and Boltzmann transport (9 atoms, 6 bands, 3,553 irreducible k-points): 35 s on 32 vCPUs (AMD EPYC).", "Together these used 78 vCPU-minutes."]}}